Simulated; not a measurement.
{"series": "Single impacts of Cl at 5 eV on bare amorphous InGaZnO₄, along the normal", "what_changes": "the aim", "about": "These values are gathered from the members' own records, and the series may have further members that aren't given here. A pair of members is compared in the methods that have both. The methods disagree on it if two put it in opposite orders, each by more than any stated margin, and it's otherwise too close to tell if one is within that margin. Signs are counted likewise. A percentage is null where the mean size is within the margin. Agreement between methods doesn't show that they're right.", "quantities": [{"quantity": "the share of its energy that the projectile takes away, in %", "methods_and_checks": ["Each value is from one trajectory of a neutral atom into a slab at rest, by Born–Oppenheimer dynamics in VASP in the functional that is named. It hasn't been checked against measurements. The periodic cells are small, which can change what leaves and the damage. Such cells were tested against much larger ones with Ar, on a learned potential. Where either cell lost an atom off its top, both lost as many in about 70%. The counts of broken bonds differed by 28% of their mean. Bonds are judged by distance."], "members": [{"member": "a point 0.1 Å from the highest In atom", "note": "In r²SCAN: The Cl is reflected, and keeps 0.07 eV (1.3% of its energy). Nothing else leaves within 236 fs. No bond is left broken or new.", "r²SCAN": 1.3}, {"member": "point 1 of an evenly scattered sequence", "note": "In r²SCAN: The Cl stays, and once relaxed lies 0.2 Å above the host's top, bonded to 2 Zn (2.29 to 2.38 Å). Nothing leaves within 387 fs. Once relaxed, the slab's remaining atoms are within 0.6 Å of their places, and no bond between them is broken or new. Its own record lists a doubt.", "r²SCAN": 0.0}]}, {"quantity": "the projectile's greatest depth beneath the host's highest atom, in Å", "methods_and_checks": ["Each value is from one trajectory of a neutral atom into a slab at rest, by Born–Oppenheimer dynamics in VASP in the functional that is named. It hasn't been checked against measurements."], "members": [{"member": "a point 0.1 Å from the highest In atom", "r²SCAN": -0.65}, {"member": "point 1 of an evenly scattered sequence", "note": "Its own record lists a doubt.", "r²SCAN": 0.68}]}, {"quantity": "the greatest kinetic energy of any of the slab's atoms, in eV", "methods_and_checks": ["Each value is from one trajectory of a neutral atom into a slab at rest, by Born–Oppenheimer dynamics in VASP in the functional that is named. It hasn't been checked against measurements."], "members": [{"member": "a point 0.1 Å from the highest In atom", "r²SCAN": 2.08}, {"member": "point 1 of an evenly scattered sequence", "note": "Its own record lists a doubt.", "r²SCAN": 1.97}]}, {"quantity": "the potential energy at the step with the greatest force on the projectile, in eV", "methods_and_checks": ["Single points in VASP on structures from one r²SCAN trajectory for each member, counted from the slab at rest and the projectile far away. All the methods share those structures, and what an impact leaves is partly chance, so their agreement doesn't make a jump between members a trend. No such energy has been checked against a measurement."], "members": [{"member": "a point 0.1 Å from the highest In atom", "r²SCAN": 3.34, "r²SCAN+rVV10": 3.22, "PBEsol": 2.9, "RPBE": 3.89}, {"member": "point 1 of an evenly scattered sequence", "note": "Its own record lists a doubt.", "r²SCAN": 2.66, "r²SCAN+rVV10": 2.49, "PBEsol": 2.17, "RPBE": 3.31}], "agreement": {"margin": 0.2, "all methods": {"on_each_member's_sign": {"agree": 2, "disagree": 0}, "on_each_pair's_order": {"agree": 1, "disagree": 0}}, "r²SCAN+rVV10 against r²SCAN": {"on_each_member's_sign": {"agree": 2, "disagree": 0}, "on_each_pair's_order": {"agree": 1, "disagree": 0}, "mean_difference": -0.145, "mean_absolute_difference_as_percent_of_the_mean_size": 4.8, "mean_absolute_difference_in_changes_between_members_as_percent_of_their_mean_size": 7.4}, "PBEsol against r²SCAN": {"on_each_member's_sign": {"agree": 2, "disagree": 0}, "on_each_pair's_order": {"agree": 1, "disagree": 0}, "mean_difference": -0.465, "mean_absolute_difference_as_percent_of_the_mean_size": 15.5, "mean_absolute_difference_in_changes_between_members_as_percent_of_their_mean_size": 7.4}, "RPBE against r²SCAN": {"on_each_member's_sign": {"agree": 2, "disagree": 0}, "on_each_pair's_order": {"agree": 1, "disagree": 0}, "mean_difference": 0.6, "mean_absolute_difference_as_percent_of_the_mean_size": 20.0, "mean_absolute_difference_in_changes_between_members_as_percent_of_their_mean_size": 14.7}}}]}